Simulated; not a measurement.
{"formula": "IrO2", "space_group": "P4_2/mnm", "property": "dilute substitutional solute", "of": {"solute": "Y", "on_the_site_of": "Ir"}, "method": {"name": "r²SCAN supercell, relaxed in a fixed cell and corrected for its strain", "program": "dft", "known_error": "In pure non-magnetic metals, plain r²SCAN missed 22 measured heats of solution by 0.13 eV on average and up to 0.5, 32 changes of volume by 0.6 Å³ and up to 3.8, with transition metals' the worst, and 18 bindings with a vacancy by 0.07 eV and up to 0.2, and all three heats at saturation were 0.3 to 0.7 eV too high; no compound was checked."}, "notes": ["One atom of Y took the place of one of Ir in a supercell of 72 atoms that repeats every 9.5 Å, and the atoms were relaxed in the fixed cell.", "No site between the atoms was calculated. Each relaxation kept its starting symmetry, so a lower form with less would have been missed. Zero-point motion and the entropy of vibrations are left out.", "The values leave out spin–orbit coupling."], "caution": "Some of these results are doubtful; see the notes after them.", "structure": {"cell": {"a": 4.487, "c": 3.162}, "sites": [["Ir", "2a", 0, 0, 0], ["O", "4f", 0.3087, 0.3087, 0]], "relaxed_in": "r²SCAN", "starting_structure": "a measured one from the Crystallography Open Database"}, "values": {"replaces": "Ir", "heat_of_solution_from_its_element_eV": -6.43, "chemical_potential_of_the_replaced_atom_for_that_heat_from_its_element_eV": -0.65, "heat_of_solution_at_saturation_eV": 1.74, "change_of_volume_Å3_per_solute_atom": 10.5}, "ground_state": {"method": "r²SCAN", "program": "dft", "energy_above_hull_meV_per_atom": 0, "magnetic_order": "none"}, "notes_on_the_results": {"notes": ["Its heat of solution on Ir is −6.43 eV, counted from hcp Y (space group P6_3/mmc, ferromagnetic in r²SCAN, unlike the real metal; the moments lower it by about 40 meV per atom), so dissolving it gives off heat. That is for the growth of the host that favours the solute most, with a chemical potential, counted from the element at 0 K, of −0.65 eV for Ir, in equilibrium with O₂ gas at 1000 K and 1 bar. At saturation the heat on Ir is 1.74 eV, with chemical potentials, counted from the elements at 0 K, of −8.17 eV for Y and −0.65 eV for Ir, in equilibrium with O₂ gas at 1000 K and 1 bar and solid Y₂Ir₂O₇ from the Materials Project. The higher that is, the less dissolves there. The other elements' sites weren't calculated, and may be cheaper.", "Relaxing moves the nearest atoms: 6 O by 0.17 Å outwards on average. By the cell's stress and the host's bulk modulus, each atom of Y would swell the crystal by 10.5 Å³, or 99% of a mean atom's volume. For the fixed cell's strain, 0.09 eV has been taken off its energy there. For so large a misfit, larger cells changed the heats by up to 0.2 eV in our tests. No moment was put on the solute."]}, "run_times": {"this_property": ["Choice of a supercell: 2 s on 16 vCPUs (AMD EPYC).", "r²SCAN single point, 5 runs: from 12 s (6 atoms, 2,160 k-points) to 2.8 min (72 atoms, 180 k-points) on 16 vCPUs (AMD EPYC), summing to 4.7 min.", "r²SCAN relaxation in a fixed cell, 2 runs (72 atoms, 3×3×3 k-mesh): 45 s (5 steps) and 47 s (6 steps) on 16 vCPUs (AMD EPYC).", "Together these used 1.7 vCPU-hours.", "Its runs, timed or not, include those on the perfect crystal, but not any shared ones behind its elements' energies and its competing phases."]}}